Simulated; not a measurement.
{"formula": "Cu2SnTe3", "space_group": "Cc", "property": "electric field gradients and quadrupole couplings", "method": {"name": "r²SCAN+rVV10", "program": "dft", "known_error": "In our tests on 74 crystals, 83 quadrupole couplings of various elements lay typically 10% from the measured ones, and within 25% four times in five, though small ones can be far off."}, "notes": ["The gradients are for atoms at rest. Vzz is the tensor's principal value of largest size. A coupling is the size of eQVzz/h, for the isotope's tabulated quadrupole moment Q (Stone, IAEA, INDC(NDS)-0833, 2021). A site's number counts its element's sites in the structure's order.", "Spin–orbit coupling is left out, which can move the gradients at and beside Sn and Te. In our tests it moved some heavy elements' by next to nothing, and Bi's in Bi₂Se₃ by over half.", "The remaining notes are on the crystal's structure and ground state.", "r²SCAN+rVV10 puts Cu's and Ag's filled d levels too high, so such a compound's gap is typically 0.6 to 1.1 eV too narrow, and can close."], "caution": "Some of these results are doubtful; see the notes after them.", "values": {"sites": {"Cu1": {"Vzz_1e21_V_per_m2": 2.84, "asymmetry": 0.1, "Vzz_axis": "towards a neighbouring Te", "isotope": "63Cu", "quadrupole_coupling_size_MHz": 15.1, "highest_NQR_line_MHz": 7.56}, "Cu2": {"Vzz_1e21_V_per_m2": 1.84, "asymmetry": 0.5, "Vzz_axis": "at 83° to its shortest bond (to Te)", "isotope": "63Cu", "quadrupole_coupling_size_MHz": 9.78, "highest_NQR_line_MHz": 5.09}, "Sn": {"Vzz_1e21_V_per_m2": -7.95, "asymmetry": 0.76}, "Te1": {"Vzz_1e21_V_per_m2": -36.6, "asymmetry": 0.44}, "Te2": {"Vzz_1e21_V_per_m2": 46.1, "asymmetry": 0.07}, "Te3": {"Vzz_1e21_V_per_m2": 45.1, "asymmetry": 0.05}}}, "structure": {"cell": {"a": 7.46, "b": 12.897, "c": 7.471, "beta": 109.52}, "sites": [["Cu", "4a", 0, 0.0826, 0], ["Cu", "4a", 0.0153, 0.2475, 0.5025], ["Sn", "4a", 0.0205, 0.4102, 0.0179], ["Te", "4a", 0.3659, 0.0961, 0.1131], ["Te", "4a", 0.3764, 0.2636, 0.6412], ["Te", "4a", 0.415, 0.4162, 0.1385]], "relaxed_in": "r²SCAN+rVV10", "starting_structure": "a calculated one from the Materials Project"}, "ground_state": {"method": "r²SCAN+rVV10", "program": "dft", "energy_above_hull_meV_per_atom": 19, "magnetic_order": "none"}, "notes_on_the_results": {"notes": ["By Löwdin's projections, Cu1's d orbitals hold 9.82 electrons, and dxy + dx²−y² − (dxz + dyz)/2 − dz² is +0.02, with z along the axis of Vzz; Cu2's d orbitals hold 9.82 electrons, and dxy + dx²−y² − (dxz + dyz)/2 − dz² is +0.01, with z along the axis of Vzz. These counts move charge from anions to cations, so they compare only between sites with like neighbours, and to about 0.03 electron. A positive imbalance makes Vzz more positive, but uneven p orbitals, which aren't counted, often outweigh it.", "At Sn, Te1, Te2 and Te3, a coarser mesh of k-points may change the gradient by up to a quarter, or by 0.04 × 10²¹ V/m² where it is small."]}, "run_times": {"this_property": ["r²SCAN+rVV10 single point with electric field gradients, 2 runs (12 atoms): 39 s (256 k-points) and 68 s (576 k-points) on 16 vCPUs (AMD EPYC).", "r²SCAN+rVV10 single point (12 atoms, 256 k-points): 55 s on 16 vCPUs (AMD EPYC).", "Together these used 43 vCPU-minutes."]}}